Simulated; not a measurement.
{"formula": "C8H10O4", "space_group": "P-1", "property": "refractive index and optical absorption", "method": {"name": "r²SCAN+rVV10 by independent particles, moved to HSE06's gap, without excitons, local fields, phonons or spin–orbit coupling", "program": "dft", "known_error": "In our tests on three crystals of molecules or rare-gas atoms the refractive index was 6 to 9% too high, partly because their relaxed cells are denser than the measured ones."}, "notes": ["Local fields, which are strong in a molecule or a molecular ion, would lower the index most along its bonds, and can halve the birefringence, though they hardly changed a carbonate's.", "The onsets rest on HSE06's gap, which is too narrow in such crystals, and leave out excitons, which lower a real edge and so take back much of that error, or reverse it. In our two tests, that gap lay 0.3 and 0.4 eV above the measured edge of absorption.", "Coordinates of k are in the reciprocal axes of the conventional cell.", "The remaining notes are on the crystal's structure and ground state.", "In a crystal of molecules, the gap in r²SCAN+rVV10 was typically 35 to 45% narrower than by G₀W₀ in our tests."], "structure": {"cell": {"a": 5.466, "b": 5.636, "c": 6.57, "alpha": 93.48, "beta": 105.11, "gamma": 95.67}, "sites": [["C", "2i", 0.0652, 0.1536, 0.2718], ["C", "2i", 0.1709, 0.9282, 0.3213], ["C", "2i", 0.3112, 0.6861, 0.8926], ["C", "2i", 0.4053, 0.9039, 0.4444], ["H", "2i", 0.0446, 0.7669, 0.2515], ["H", "2i", 0.2271, 0.5793, 0.9958], ["H", "2i", 0.3021, 0.5782, 0.7466], ["H", "2i", 0.4531, 0.7231, 0.4623], ["H", "2i", 0.5068, 0.7572, 0.9736], ["O", "2i", 0.1724, 0.3566, 0.3223], ["O", "2i", 0.1796, 0.8928, 0.8446]], "relaxed_in": "r²SCAN+rVV10", "starting_structure": "a measured one from the Crystallography Open Database"}, "values": {"refractive_index_at_long_wavelengths": 1.74, "electronic_permittivity": 3.1, "refractive_index_at_589_nm": 1.82, "refractive_index_at_589_nm_by_polarisation": {"at 20° from c": 1.49, "nearly perpendicular to the ac plane": 1.69, "at 36° from a": 2.29}, "birefringence_at_long_wavelengths": 0.607, "birefringence_at_589_nm": 0.792, "abbe_number": 11, "onset_of_direct_absorption_at_1_per_μm_eV": 3.42, "onset_above_band_gap_eV": 0.01, "onset_of_direct_absorption_at_10_per_μm_eV": 3.49, "direct_absorption_at_589_nm_per_μm": 0, "efficiency_of_an_ideal_solar_cell_0.5_μm_thick_by_direct_absorption_percent": 1.6}, "ground_state": {"method": "r²SCAN+rVV10", "program": "dft", "energy_above_hull_meV_per_atom": 245, "magnetic_order": "none"}, "notes_on_the_results": {"notes": ["Every transition is moved up by 0.77 eV, which makes the least direct gap 3.42 eV, as in HSE06. That is also its band gap, to within 0.02 eV.", "The transition across r²SCAN+rVV10's least direct gap, at the zone-boundary point k = (0.5, 0, −0.5), is allowed: its Kane energy 2|p|²/m is 1.63 eV, as a mean over polarisations.", "Some polarisation reaches 1 per μm at 3.42 eV, and each has done so by 5.82 eV. But they don't all reach it at once until 5.97 eV.", "Up to 10 eV, the mean ε₂, smoothed by 0.1 eV, has peaks of 5.5 at 3.7 eV, 0.62 at 5.2 eV and 2.7 at 8.1 eV.", "The mean indices, the absorption, its onsets and the efficiency are from n and k averaged over the three principal polarisations, whose permittivities are the eigenvalues of the complex tensor. The electronic permittivity is the mean of those eigenvalues in the static limit, and so needn't be the mean index squared.", "The remaining notes are on the crystal's structure and ground state.", "Its volume ends 9% smaller than in the measured structure from which it began. The calculation leaves out thermal and zero-point expansion."]}, "run_times": {"this_property": ["HSE06 single point with band energies (22 atoms, 48 k-points, bands at 5 k-points): 21 s on 16 vCPUs (Intel Xeon).", "r²SCAN+rVV10 single point with independent-particle optics (22 atoms, 96 k-points, 24-point k-mesh for the optics, 84 bands, k·p interpolation between the k-points): 22 s on 16 vCPUs (Intel Xeon).", "r²SCAN+rVV10 single point with independent-particle optics (22 atoms, 96 k-points, 1 k-point for the optics, 31 empty bands): 6 s on 16 vCPUs (AMD EPYC).", "Together these used 13 vCPU-minutes."]}}